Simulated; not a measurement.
{"formula": "GaPSeS3", "space_group": "P1", "property": "dielectric response", "method": {"name": "r²SCAN perturbation theory, at 0 K", "program": "dft", "known_error": "In our tests against measurements, in r²SCAN, electronic permittivities of main-group and closed-shell compounds were typically 4% too high (65 crystals), and static ones under 20 were 4% off (85, mostly measured at room temperature)."}, "notes": ["The indices and the reflectance, at normal incidence, hold well below the gap and above the vibrations, and the polarisability is by Clausius and Mossotti's relation. A single permittivity is a mean over directions, and the single index and the reflectance follow from the mean electronic permittivity. The principal indices are listed lowest first, and the birefringence is their spread.", "Tensors have x along a and y in the plane of a and b, and a Born tensor is that of the atom at its site's listed position, with a row for each direction of the field. An element's sites are numbered in the structure's order.", "The listed frequencies are harmonic, at Γ and transverse, with each degenerate set given once. Stability away from Γ wasn't calculated.", "The static permittivity is for a cell that keeps its shape, so it leaves out any part from a piezoelectric strain.", "The remaining notes are on the crystal's structure and ground state.", "The gap in r²SCAN is typically 20 to 30% too narrow, by our tests."], "caution": "Some of these results are doubtful; see the notes after them.", "values": {"static_permittivity": 8.19, "electronic_permittivity": 5.47, "ionic_permittivity": 2.73, "refractive_index": 2.34, "principal_refractive_indices": [2.308, 2.317, 2.387], "birefringence": 0.079, "reflectance_below_the_gap": 0.161, "electronic_polarisability_Å3_per_formula_unit": 20.4, "static_permittivity_tensor": [[7.78, 0.03, 0.06], [0.03, 7.69, 0.27], [0.06, 0.27, 9.11]], "electronic_permittivity_tensor": [[5.41, 0.03, 0.1], [0.03, 5.37, 0.11], [0.1, 0.11, 5.62]], "born_charges_e": [{"site": "Ga", "mean": 2.8, "tensor": [[2.75, 0.87, -0.06], [-0.97, 2.76, 0.01], [-0.01, 0.05, 2.88]]}, {"site": "P", "mean": 2.94, "tensor": [[2.87, -1.22, 0.05], [1.22, 2.92, 0.01], [-0.04, 0.07, 3.01]]}, {"site": "Se", "mean": -1.14, "tensor": [[-0.7, -0.03, -0.02], [-0.1, -1.57, -0.56], [-0.01, -0.59, -1.14]]}, {"site": "S1", "mean": -1.55, "tensor": [[-1.89, 0.26, 0.68], [0.05, -1.14, -0.25], [0.72, -0.31, -1.64]]}, {"site": "S2", "mean": -1.54, "tensor": [[-1.13, -0.09, 0.11], [-0.25, -1.92, 0.79], [0.13, 0.76, -1.57]]}, {"site": "S3", "mean": -1.5, "tensor": [[-1.91, 0.22, -0.76], [0.05, -1.05, -0.01], [-0.79, 0.02, -1.55]]}], "infrared_active_frequencies_cm-1": [77, 100, 135, 159, 170, 191, 225, 240, 298, 331, 347, 369, 469, 520, 537], "permittivity_that_each_adds": [0.2, 0.22, 0.41, 0.33, 0.16, 0.14, 0.07, 0.05, 0.15, 0.14, 0.2, 0.09, 0.2, 0.19, 0.18], "other_optical_frequencies_cm-1": [], "highest_polar_longitudinal_frequency_cm-1": 566}, "structure": {"cell": {"a": 5.611, "b": 5.718, "c": 5.937, "alpha": 117.49, "beta": 118.06, "gamma": 90.1}, "sites": [["Ga", "1a", 0, 0, 0], ["P", "1a", 0.2567, 0.7616, 0.5057], ["Se", "1a", 0.8854, 0.4092, 0.2509], ["S", "1a", 0.1543, 0.0935, 0.7446], ["S", "1a", 0.3552, 0.8577, 0.2605], ["S", "1a", 0.5937, 0.6569, 0.7444]], "relaxed_in": "r²SCAN", "starting_structure": "a calculated one from the Open Quantum Materials Database"}, "ground_state": {"method": "r²SCAN", "program": "dft", "energy_above_hull_meV_per_atom": 3, "magnetic_order": "none"}, "notes_on_the_results": {"notes": ["The k-mesh may be coarse for the vibrations. It wasn't refined further, since a small error in their forces would change the static permittivity by under 4%.", "Of the 2.73 that the ions add to the mean permittivity, 0.41 comes from the vibration at 135 cm⁻¹ (kinetic energy 46% S, 33% Ga and 19% Se) and 0.33 from that at 159 cm⁻¹ (76% S and 22% Ga). The lowest vibration that adds 0.1 or more is at 77 cm⁻¹ (55% Se, 30% S and 14% Ga), and adds 0.20. The polar vibrations' mean frequency, weighted by what each adds and taken over inverse squares, is 157 cm⁻¹.", "The lowest optical vibration's kinetic energy is 55% Se, 30% S and 14% Ga, and the highest one's 61% P and 38% S."]}, "run_times": {"this_property": ["r²SCAN DFPT Γ-point phonons, permittivity and Born charges with their ground state (6 atoms, 120 k-points, further k-points of its own for the field's response): 30 s on 16 vCPUs (AMD EPYC)."]}}